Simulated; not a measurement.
{"reaction": "SbH2(SiMe3) → SbH + SiHMe3", "what": "Reductive elimination of H–SiMe3 from dihydrido(trimethylsilyl)antimony, in the gas", "ligands": {"SiMe3": "trimethylsilyl"}, "about": "Each species is calculated as one uncharged molecule in vacuum, in its lowest form found, whatever its form in a real solid, liquid or vapour. Molecules are chosen to fill series, and some have never been made.", "series": ["Reductive elimination of H–SiMe3 from MH2(SiMe3), in the gas", "Reductive elimination of H–X from SbH2X, in the gas"], "method": {"program": "The DFT code, in Gaussian basis sets, with all electrons and scalar relativity (X2C).", "structures": "Shapes, conformers and spins were searched with the learned potential OrbMol-v2. The lowest few of each spin were then relaxed in PBE0-D3(BJ), which also gave the harmonic vibrations. That used x2c-TZVPPall on C and H, and the energies' basis on other atoms.", "energies": "Single points on those structures, each with a search for lower electronic states, in x2c-TZVPPall (quadruple zeta from K on) with added diffuse functions, and with no counterpoise correction. Open shells are unrestricted, and so is a singlet where that lowers it. Each species has the spin that is lowest in ωB97M-V, which is the main method. ωB97M(2) is a double hybrid.", "CCSD(T)": "On restricted Hartree–Fock orbitals, in x2c-TZVPPall, plus MP2's change on going to x2c-QZVPPall with added diffuse functions. Hf to Hg instead have cc-pwCVTZ-PP and cc-pwCVQZ-PP, with core potentials. The valence is correlated, with any shells just under it, and the rest is frozen. It isn't extrapolated to a complete basis.", "thermal_terms": "An ideal gas at 1 bar, of rigid rotors with PBE0-D3(BJ)'s unscaled harmonic vibrations. The entropy of modes under about 100 cm⁻¹ is damped by Grimme's formula. Only one conformer counts, so entropies and free energies of floppy molecules are rough. All the methods share these terms, and the spin–orbit shift.", "charges_and_bond_orders": "Intrinsic charges and spin populations come from the DFT code's own form of intrinsic atomic orbitals, and bond orders are Wiberg–Mayer indices in similar orbitals.", "spin_orbit_coupling": "Its shift is that of self-consistent two-component PBE0, in a triple-zeta basis with spin–orbit core potentials on heavy atoms. A light degenerate radical has its first-order lowering instead, and a free F, Cl or Br atom has its hydride's shift plus that lowering (an atom's from the DFT code's built-in PBE atom)."}, "check_against_measurements": "This reaction counts as unchecked, as the check had too few cases like it. On 16 measured enthalpies of reductive elimination (of H2, CH4, SiH4 or a halogen, mostly from groups 13 and 14), ωB97M-V is off by a mean of 11 kJ/mol (3.7%), and passes the marks that were set beforehand.", "check_of_the_search": "Of 139 random reactions that were searched again, with 2.5 times the effort and other random starts, 0 of 263 species and 2 of 32 saddles came out over 4 kJ/mol lower. The largest fall in a barrier was 41 kJ/mol (13%). The reaction enthalpies moved by a mean of 0.1 kJ/mol (0.04%). That leaves out 1 whose repeat hadn't ended.", "products_less_reactants": {"enthalpy_at_298_K_kJ_per_mol": {"ωB97M-V": 118.4, "PBE0-D3(BJ)": 131.8, "r²SCAN-D4": 120.4, "ωB97M(2)": 124.1, "CCSD(T)": 118.5}, "agreement": "The 5 values agree on its sign. They span 13 kJ/mol, or 11% of ωB97M-V's.", "its_parts_kJ_per_mol": {"ωB97M-V electronic energy": 124.4, "spin–orbit shift": -4.0, "PBE0-D3(BJ) zero-point energy": -3.9, "heating to 298 K": 2.0}, "PBE0-D3(BJ)_entropy_at_298_K_J_per_mol_K": 127, "ωB97M-V_Gibbs_energy_at_1_bar_kJ_per_mol": {"298 K": 80, "500 K": 54, "700 K": 27}, "D3(BJ)_dispersion's_part_of_PBE0's_value_kJ_per_mol": 12.9}, "barrier": {"path": "One step, in the reactant's spin, in which a hydrogen moves from the centre to the ligand, which leaves. No other mechanism was searched, and one may be faster. No saddle in the product's spin was searched, nor the crossing to it, so the real rate may be higher or lower by powers of ten.", "no_result": "The learned potential OrbMol-v2 found a saddle point, but neither PBE0-D3(BJ) nor ωB97M-V gave one from it that joins these reactants and products. That doesn't show that there is none."}, "species": [{"species": "SbH2(SiMe3)", "name": "dihydrido(trimethylsilyl)antimony", "formula": "C3H11SbSi", "spin": "singlet", "starts_relaxed": {"by the learned potential": 24, "by DFT, until clearly higher": 1}, "in_PBE0-D3(BJ)": {"bonds_to_the_centre": [{"ligand": "H", "count": 2, "distances_Å": {"Sb–H": 1.71}, "bond_order": 0.98, "relaxed_force_constant_N_per_m": 223, "ligand's_intrinsic_charge_e": -0.09}, {"ligand": "SiMe3", "count": 1, "distances_Å": {"Sb–Si": 2.587}, "bond_order": 0.94, "relaxed_force_constant_N_per_m": 132, "ligand's_intrinsic_charge_e": 0.1}], "angles_degrees": {"H–Sb–H": [92], "H–Sb–Si": [91, 92]}, "centre's_charge_e": {"intrinsic": 0.09, "Bader": 0.47}, "dipole_moment_D": 1.57, "highest_filled_level_eV": -6.61, "orbital_gap_eV": 6.17, "zero_point_energy_kJ_per_mol": 327.0, "entropy_at_298_K_J_per_mol_K": 415, "strongest_harmonic_infrared_bands_[cm⁻¹,km/mol]": [[488, 32], [861, 323], [1270, 70], [1949, 280], [3123, 24]], "atoms_Å": "Sb 0.000 0.000 0.000; H 0.703 -1.557 0.086; H -1.214 -0.556 -1.069; C -0.399 -0.407 3.582; Si -1.490 -0.486 2.058; C -2.804 0.850 2.142; C -2.294 -2.173 1.929; H 0.078 0.571 3.678; H -0.992 -0.583 4.484; H 0.388 -1.163 3.545; H -3.443 0.696 3.016; H -2.357 1.842 2.222; H -3.440 0.835 1.255; H -2.919 -2.367 2.806; H -1.542 -2.961 1.866; H -2.925 -2.238 1.040"}}, {"species": "SbH", "name": "antimony monohydride", "formula": "HSb", "spin": "triplet", "⟨S²⟩_in_ωB97M-V": 2.005, "spins_tried": ["singlet", "triplet"], "starts_relaxed": {"by the learned potential": 18, "by DFT, until clearly higher": 2}, "in_PBE0-D3(BJ)": {"bonds_to_the_centre": [{"ligand": "H", "count": 1, "distances_Å": {"Sb–H": 1.716}, "bond_order": 0.99, "relaxed_force_constant_N_per_m": 221, "ligand's_intrinsic_charge_e": -0.08}], "centre's_charge_e": {"intrinsic": 0.08, "Bader": 0.33}, "centre's_intrinsic_spin_population": 2.05, "dipole_moment_D": 0.19, "highest_filled_level_eV": -6.46, "orbital_gap_eV": 3.59, "zero_point_energy_kJ_per_mol": 11.6, "entropy_at_298_K_J_per_mol_K": 212, "strongest_harmonic_infrared_bands_[cm⁻¹,km/mol]": [[1936, 176]], "atoms_Å": "Sb 0.000 0.000 0.000; H -1.532 -0.690 0.351"}}, {"species": "SiHMe3", "name": "trimethylsilane", "formula": "C3H10Si", "smiles": "C[SiH](C)C", "spin": "singlet"}], "run_times": ["search over shapes, conformers and spins, with the learned potential OrbMol-v2, 3 runs (2 to 16 atoms): 10 to 70 s each on 4 vCPUs (AMD EPYC).", "PBE0-D3(BJ) relaxations and vibrations, in the DFT code (16 atoms): 121 s on 8 vCPUs (AMD EPYC).", "single points in four functionals, with PBE0's charges and bond orders, in the DFT code (16 atoms): 92 s on 8 vCPUs (AMD EPYC).", "PBE0-D3(BJ) relaxations and vibrations, in the DFT code, 2 runs (2 to 14 atoms): 22 to 30 s each on 4 vCPUs (AMD EPYC).", "single points in four functionals, with PBE0's charges and bond orders, in the DFT code, 2 runs (2 to 14 atoms): 19 to 44 s each on 4 vCPUs (AMD EPYC).", "PBE0 single points without and with spin–orbit coupling, in the DFT code, 3 runs (2 to 16 atoms): 5 to 11 s each on 4 vCPUs (AMD EPYC).", "CCSD(T) in a triple-zeta basis, and MP2 in a quadruple-zeta one, in the DFT code, 2 runs (14 to 16 atoms): 29 to 102 s each on 16 vCPUs (AMD EPYC, Intel Xeon).", "CCSD(T) in a triple-zeta basis, and MP2 in a quadruple-zeta one, in the DFT code (2 atoms): 8 s on 4 vCPUs (AMD EPYC).", "search for the saddle point, with the learned potential OrbMol-v2 (16 atoms): 256 s on 4 vCPUs (AMD EPYC).", "PBE0-D3(BJ) saddle search and vibrations, in the DFT code (16 atoms): 765 s on 8 vCPUs (AMD EPYC).", "ωB97M-V saddle search, relaxations and vibrations, in the DFT code (16 atoms): 1,487 s on 8 vCPUs (AMD EPYC)."]}